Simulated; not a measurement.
{"formula": "Y3CuAl4", "space_group": "Pmmn", "property": "optical response and colour of a metal", "method": {"name": "r²SCAN", "program": "dft", "known_error": "In our tests on 21 metals, its reflectance near 633 nm missed the measured one by 4 percentage points in the median, but by 19 to 28 in copper, TiN and AuAl₂, and in an earlier test by 38 in VN."}, "notes": ["The spectrum is that of independent particles, without local fields or spin–orbit coupling. The free electrons' damping isn't calculated, but taken as 0.1 eV. The transitions between bands are smeared by 0.1 eV, and their lifetimes, which would smooth peaks and dips, are left out.", "A reflectance is a flat surface's at normal incidence, and the colour is that of its mirror reflection in daylight. They and ε are means over polarisations. The film is free-standing and has that mean ε, and the sunlight is AM1.5G. The sphere is far smaller than the wavelength, and a value for a range is a mean over photon energy.", "The lowest plasmon is taken as the first energy at which ε₁ rises through zero with an ε₂ under 2, or under 5 if that zero is sharp. The strongest peak of energy loss can lie far higher. Over 8 eV ε₁ often grazes zero, so the plasmon can be many eV wide, and another zero could have counted. Its energy hasn't been tested against measurement."], "values": {"unscreened_plasma_energy_of_free_electrons_eV": 2.61, "least_unscreened_plasma_energy_over_polarisations_eV": 2.28, "polarisation_of_plasmon_and_onset": "along b", "lowest_plasmon_eV": 13.46, "interband_onset_eV": null, "reflectance_percent": {"450 nm": 49, "550 nm": 53, "633 nm": 55, "650 nm": 56}, "permittivity_at_633_nm": {"ε1": -2.6, "ε2": 19}, "interband_ε2": {"0.5 eV": 52, "0.75 eV": 52, "1 eV": 40, "1.25 eV": 27, "1.5 eV": 24, "2 eV": 18, "3 eV": 12, "5 eV": 7.4}, "plasmonic_quality_−ε1/ε2_at_633_nm": 0.14, "colour_CIELAB": {"L*": 78, "a*": 1, "b*": 4, "C*": 4}, "sunlight_absorbed_by_an_opaque_piece_percent": 43, "daylight_through_a_10_nm_film_percent": 27, "width_of_hyperbolic_range_eV": 0.0, "absorption_of_a_small_sphere_in_water_um2_per_um3": {"400 to 700 nm": 18, "700 to 1350 nm": 5.4}, "mean_interband_ε2_from_800_to_2500_nm": 38}, "structure": {"origin_choice": 2, "cell": {"a": 5.537, "b": 10.786, "c": 5.888}, "sites": [["Y", "2a", 0.25, 0.25, 0.061], ["Y", "4e", 0.25, 0.5081, 0.6776], ["Cu", "2b", 0.25, 0.75, 0.823], ["Al", "4e", 0.25, 0.6095, 0.1628], ["Al", "4f", 0.0068, 0.25, 0.539]], "relaxed_in": "r²SCAN", "starting_structure": "a calculated one from the Alexandria database"}, "ground_state": {"method": "r²SCAN", "program": "dft", "energy_above_hull_meV_per_atom": 97, "magnetic_order": "none"}, "notes_on_the_results": {"notes": ["The free electrons' plasma energy is 2.61 eV (2.6 along a, 2.9 along b and 2.3 along c). The plasmon is given for light polarised along b, where the crystal conducts best. That polarisation's ε₁ first rises through zero at 2.03 eV, but with an ε₂ of 15 that is too damped to count as a plasmon. The lowest zero that is sharp, or has little loss, is the plasmon at 13.46 eV.", "For light polarised along b, the ε₂ of the transitions between bands is already over 1 at 0.3 eV, the lowest energy that is looked at, so no onset is given. A clear window, in which it stays under 1 just above the plasmon, is looked for only where the plasmon lies under 5 eV.", "At 633 nm, depending on the polarisation, it reflects 59% along a, 51% along b and 57% along c, a contrast of 8 points.", "The absorption of a small sphere of it in water has no strong, clear peak between 0.5 and 5 eV, but rises to 73 μm² per μm³ by 5 eV. The sphere's plasmon needs ε₁ near −3.5 and a small ε₂.", "From 0.35 eV to 1.03 eV, ε₁ is negative for one polarisation and positive for another, and that is the widest of several such stretches. But to count as hyperbolic it has to be larger in size than ε₂ in both, and no such range is 0.05 eV wide. Within that stretch it comes nearest at 0.46 eV, where ε is 5.2 + 72i along a, −20 + 64i along b and 14 + 44i along c."]}, "run_times": {"this_property": ["r²SCAN single point with independent-particle optics (16 atoms, 180 k-points, 90-point k-mesh for the optics, 196 bands, k·p interpolation between the k-points): 24 s on 16 vCPUs (AMD EPYC)."]}}